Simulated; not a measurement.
{"formula": "Sr2Cu(HSeO3)2(SeO3)2", "space_group": "P-1", "property": "vacancy", "of": {"defect": "H vacancy", "charge": 0}, "method": {"name": "r²SCAN supercell, relaxed in a fixed cell", "program": "dft", "known_error": "In 25 pure metals the vacancy's energy was 0.3 eV from the measured one on average and up to 1.1 eV off, and five vacancies other than O's in compounds with a gap were 0.2 to 1.1 eV too low; no alloy or metallic compound was checked, and of magnetic compounds only two oxides, whose O vacancies were 0.3 and 0.9 eV too high."}, "notes": ["It is in an antiferromagnetic supercell of 126 atoms that repeats every 12.1 Å.", "In the compound the chemical potential of H is at most its element's, and wherever it is lower, the vacancy costs less by as much.", "Only the neutral defect was calculated, though in a crystal with a gap a charged one may cost less.", "The remaining notes are on the crystal's structure and ground state.", "r²SCAN can choose the wrong magnetic order, or give one to a crystal that really has none."], "caution": "Some of these results are doubtful; see the notes after them.", "values": {"formation_energy_with_its_atom_put_in_its_element_eV": 2.49, "the_same_with_no_atom_moved_eV": 2.95, "element_as": "H₂ molecules", "change_of_net_moment_muB": 1.0}, "structure": {"cell": {"a": 5.269, "b": 6.997, "c": 9.157, "alpha": 66.76, "beta": 75.6, "gamma": 80.44}, "sites": [["Sr", "2i", 0.1692, 0.1913, 0.5586], ["Cu", "1a", 0, 0, 0], ["H", "2i", 0.3691, 0.5966, 0.2423], ["Se", "2i", 0.1959, 0.5458, 0.778], ["Se", "2i", 0.3997, 0.0352, 0.185], ["O", "2i", 0.1277, 0.5301, 0.6147], ["O", "2i", 0.1323, 0.7952, 0.7549], ["O", "2i", 0.2034, 0.8689, 0.1708], ["O", "2i", 0.3058, 0.1117, 0.8374], ["O", "2i", 0.3361, 0.9625, 0.3877], ["O", "2i", 0.4459, 0.4514, 0.2787]], "relaxed_in": "r²SCAN", "starting_structure": "a calculated one from the Materials Project"}, "ground_state": {"method": "r²SCAN", "program": "dft", "energy_above_hull_meV_per_atom": 0, "magnetic_order": "antiferromagnetic"}, "notes_on_the_results": {"notes": ["Those differ slightly, which adds to the error of any difference between the runs, and can by itself fail a check.", "Relaxing moves the nearest atom, O, by 0.14 Å outwards.", "The crystal's gap in r²SCAN is 1.91 eV, and the vacancy leaves 1.0 empty states in it, about 0.4 eV above the valence band. Its filled levels lie up to about 0.1 eV above the valence band.", "A learned potential (PET-OMat) gave DFT its first guess, and found no other low minimum by pushing the atoms around this vacancy. The calculation didn't finish for a second starting structure for H, which might be lower.", "The remaining notes are on the crystal's structure and ground state.", "Learned potentials relaxed some other structures of this formula and put them higher, and DFT didn't calculate them, so one may still be lower.", "Without a U, the gap in r²SCAN of a compound with moments on an open d shell can be several times too narrow."]}, "run_times": {"this_property": ["The learned potential PET-OMat, relaxations of a supercell with a vacancy (125 atoms, 1 defect position): 2.9 min on 16 vCPUs (AMD EPYC).", "r²SCAN relaxation in a fixed cell (125 atoms, 4 k-points, spin-polarised, 15 steps): 57 min on 16 vCPUs (Intel Xeon).", "r²SCAN single point, 4 runs (spin-polarised): from 15 s (42 atoms, 12 k-points) to 2.9 min (125 atoms, 12 k-points) on 16 vCPUs (Intel Xeon), summing to 6.0 min.", "r²SCAN relaxation in a fixed cell, with its SCF unconverged (125 atoms, 4 k-points, spin-polarised, 11 steps): 42 min on 16 vCPUs (Intel Xeon).", "r²SCAN relaxation in a fixed cell, unfinished (125 atoms, 4 k-points, spin-polarised): 5.0 h on 32 vCPUs (Intel Xeon).", "r²SCAN relaxation in a fixed cell (126 atoms, 4 k-points, spin-polarised, 7 steps): 3.1 min on 16 vCPUs (Intel Xeon).", "Together these used 190 vCPU-hours.", "Its runs, timed or not, include those on the perfect crystal, but not any shared ones behind its element's energy."]}}